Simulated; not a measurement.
{"material": "amorphous Zr₀.₇Y₀.₃O₁.₈₅ on Si", "family": "amorphous insulators on silicon, germanium and other cubic channels", "design": {"channel": "Si", "host": "Zr", "guest": "Y", "share": 0.3, "nitrogen": 0}, "what": "one periodic stack of amorphous Zr₀.₇Y₀.₃O₁.₈₅ and Si(001), with two interfaces", "formula": "Y12Zr28O90Si88", "method": "A stack is periodic, with two abrupt interfaces on Si(001), and has no native oxide, interlayer, hydrogen or fixed charge. The insulator has just enough extra anions to take the electrons of the faces' cut bonds. The insulator was melted and quenched between the faces by the learned potential PET-MAD, with every mass set to 25 u, under restraints that keep the channel whole, its back bonds free of anions, the anions apart and the film unpolarised. Then r²SCAN relaxed it for up to about eight steps at one k-point, with the channel's inner planes held, and lined up the two sides by the potentials at their atoms. The insulator's edges are medians over 6 cells of the glass alone, which PET-MAD quenched and r²SCAN relaxed. They are from PBE0 with 1/ε∞ of exact exchange, in one snapshot of PET-MAD's zero-point and 300 K vibrations. The channel's edges are HSE06's at r²SCAN's lattice, with the valence edge raised as spin–orbit coupling raises r²SCAN's. The code is our DFT code, but for the channel's lattice and spin–orbit shift and the glass's ε∞, which are VASP's.", "check_against_measurements": {"summary": "This method failed its check, against internal photoemission from one group on 12 channels and photoemission from seven groups on silicon. Between channels, a change in the insulator's conduction edge over the channel's valence edge was 0.68 eV off (root mean square), where 0.5 was allowed and predicting no change gives 0.70. A change of insulator was 0.69 eV off for electrons, against 0.64, and 0.87 for holes, against 0.92. Without silica, both were about twice as far off as predicting no change. Against internal photoemission, the conduction edges of insulators other than silica lay 0.5 eV too low on silicon, on average, and 0.5 eV too high on germanium. Barriers for holes were 0.7 eV too high on average, and Al₂O₃'s and HfO₂'s on silicon 0.9 to 2.3 eV too high. Nine of the alloy channels weren't compared, SiGe among them. The channel's gap, which the barrier for electrons subtracts, is unchecked, as are the density, the permittivity and the bonds.", "properties": {}}, "caveats": ["The potential feels no long-range field, and it sets where the ions near the interface end up, and so the interface's dipole. Melting eight pairs again in r²SCAN moved their mean barriers by up to 0.7 eV, and the standard errors leave that out.", "A stack has a gap if r²SCAN gives it over 0.3 eV at its one k-point. The others are averaged in, and the mean is unsound if they are the majority.", "By our own rule, a cell is partly crystallised if its cations' strongest Bragg peak is over half a perfect crystal's. Glassy ones have 0.15 to 0.4 of it, and some lie between.", "The hybrid's gaps of these glasses can miss those of real films by about 2 eV either way. Silica's is 9.9 eV against a measured 8.9 (Afanas'ev and Stesmans, 2000)."], "why_null": "On silicon, melts by this potential put the conduction edges of Al₂O₃, AlN and ZrO₂ 0.9 to 1.7 eV below those from internal photoemission, so such melts' barriers are left null where the cations are mostly Al or mostly Zr.", "against_photoemission": "This very pair wasn't compared. In the check's ZrO₂ on Si, the insulator's conduction edge over the channel's valence edge is 0.57 eV below the median of 3 series of measurements (whose values span 1.0 eV), and the barrier for holes is 0.30 eV above the median of 3 series of measurements (whose values span 0.6 eV). This design may miss by another amount.", "this_stack": {"electron_barrier_ev": null, "hole_barrier_ev": null, "r2scan_gap_at_one_k_point_ev": 0.392}, "mean_of_all_stacks": {"electron_barrier_ev": null, "hole_barrier_ev": null, "percent_with_a_gap": 90.0}, "partly_crystallised": false, "strongest_bragg_peak_of_the_cations": 0.311, "mean_atom_of_the_channel_faces": {"bonds_to_insulator_anions": 1.875, "bonds_to_insulator_cations": 0.0, "bonds_along_the_face": 0.125, "share_with_under_four_bonds": 0.0}, "largest_force_left_ev_angstrom": 0.072, "quench_ps": 13.8, "structure_from_learned_potential": {"lattice_angstrom": [[10.88, 0.0, 0.0], [0.0, 10.88, 0.0], [0.0, 0.0, 31.007]], "sites_fractional": [["Si", 0.0321, 0.0199, 0.4432], ["Si", 0.2271, 0.2438, 0.4381], ["Si", 0.0082, 0.5249, 0.4425], ["Si", 0.2373, 0.7152, 0.4443], ["Si", 0.5532, 0.0497, 0.433], ["Si", 0.7108, 0.2136, 0.432], ["Si", 0.5262, 0.5219, 0.4401], ["Si", 0.7303, 0.7372, 0.4351], ["Si", 0.1142, 0.3808, 0.3952], ["Si", 0.3782, 0.1335, 0.3965], ["Si", 0.135, 0.871, 0.3993], ["Si", 0.3759, 0.6195, 0.3957], ["Si", 0.6257, 0.3775, 0.3934], ["Si", 0.8788, 0.1182, 0.3975], ["Si", 0.623, 0.8793, 0.3922], ["Si", 0.8776, 0.6306, 0.3938], ["Si", 0.9963, 0.2493, 0.3517], ["Si", 0.2548, 0.0, 0.3532], ["Si", 0.005, 0.756, 0.352], ["Si", 0.2486, 0.4977, 0.3516], ["Si", 0.499, 0.2538, 0.3502], ["Si", 0.7544, 0.9999, 0.3505], ["Si", 0.4955, 0.7502, 0.3511], ["Si", 0.754, 0.5018, 0.3507], ["Si", 0.125, 0.125, 0.307], ["Si", 0.375, 0.375, 0.307], ["Si", 0.125, 0.625, 0.307], ["Si", 0.375, 0.875, 0.307], ["Si", 0.625, 0.125, 0.307], ["Si", 0.875, 0.375, 0.307], ["Si", 0.625, 0.625, 0.307], ["Si", 0.875, 0.875, 0.307], ["Si", 0.0, 0.0, 0.2632], ["Si", 0.25, 0.25, 0.2632], ["Si", 0.0, 0.5, 0.2632], ["Si", 0.25, 0.75, 0.2632], ["Si", 0.5, 0.0, 0.2632], ["Si", 0.75, 0.25, 0.2632], ["Si", 0.5, 0.5, 0.2632], ["Si", 0.75, 0.75, 0.2632], ["Si", 0.125, 0.375, 0.2193], ["Si", 0.375, 0.125, 0.2193], ["Si", 0.125, 0.875, 0.2193], ["Si", 0.375, 0.625, 0.2193], ["Si", 0.625, 0.375, 0.2193], ["Si", 0.875, 0.125, 0.2193], ["Si", 0.625, 0.875, 0.2193], ["Si", 0.875, 0.625, 0.2193], ["Si", 0.0, 0.25, 0.1754], ["Si", 0.25, 0.0, 0.1754], ["Si", 0.0, 0.75, 0.1754], ["Si", 0.25, 0.5, 0.1754], ["Si", 0.5, 0.25, 0.1754], ["Si", 0.75, 0.0, 0.1754], ["Si", 0.5, 0.75, 0.1754], ["Si", 0.75, 0.5, 0.1754], ["Si", 0.125, 0.125, 0.1316], ["Si", 0.375, 0.375, 0.1316], ["Si", 0.125, 0.625, 0.1316], ["Si", 0.375, 0.875, 0.1316], ["Si", 0.625, 0.125, 0.1316], ["Si", 0.875, 0.375, 0.1316], ["Si", 0.625, 0.625, 0.1316], ["Si", 0.875, 0.875, 0.1316], ["Si", 0.0012, 0.0009, 0.0855], ["Si", 0.248, 0.2511, 0.0855], ["Si", 0.9949, 0.5041, 0.0876], ["Si", 0.2492, 0.7528, 0.0863], ["Si", 0.4965, 0.0019, 0.0875], ["Si", 0.7525, 0.2497, 0.088], ["Si", 0.5023, 0.4983, 0.0862], ["Si", 0.7506, 0.7481, 0.0855], ["Si", 0.1144, 0.3774, 0.044], ["Si", 0.3778, 0.1283, 0.0407], ["Si", 0.1285, 0.8817, 0.0394], ["Si", 0.3731, 0.6213, 0.043], ["Si", 0.6338, 0.3747, 0.0428], ["Si", 0.8753, 0.1283, 0.0423], ["Si", 0.6216, 0.8762, 0.044], ["Si", 0.8784, 0.6276, 0.039], ["Si", 0.9781, 0.2724, 0.9964], ["Si", 0.2746, 0.9908, 0.9935], ["Si", 0.027, 0.7337, 0.9954], ["Si", 0.2235, 0.5154, 0.001], ["Si", 0.5313, 0.2279, 0.9993], ["Si", 0.7318, 0.0161, 0.0012], ["Si", 0.4786, 0.7681, 0.0008], ["Si", 0.7717, 0.482, 0.9948], ["O", 0.2337, 0.8384, 0.8529], ["O", 0.6314, 0.1197, 0.9848], ["Y", 0.3316, 0.8025, 0.9132], ["O", 0.2252, 0.2334, 0.7023], ["Zr", 0.331, 0.7803, 0.5542], ["Y", 0.6272, 0.367, 0.9126], ["O", 0.6965, 0.5018, 0.6427], ["O", 0.7917, 0.9455, 0.9611], ["O", 0.214, 0.6868, 0.7838], ["O", 0.5528, 0.953, 0.6804], ["Zr", 0.5941, 0.3487, 0.6264], ["Zr", 0.1105, 0.7266, 0.7262], ["O", 0.7382, 0.2359, 0.6364], ["Zr", 0.3018, 0.4357, 0.8964], ["Zr", 0.9002, 0.9447, 0.7407], ["O", 0.4676, 0.6271, 0.7749], ["Zr", 0.6974, 0.4285, 0.8072], ["O", 0.9852, 0.7866, 0.9495], ["O", 0.2049, 0.9782, 0.781], ["Zr", 0.1103, 0.0762, 0.6635], ["O", 0.0351, 0.576, 0.7065], ["O", 0.9307, 0.4817, 0.4832], ["Zr", 0.3511, 0.5439, 0.6587], ["O", 0.7745, 0.1004, 0.7546], ["Zr", 0.594, 0.0178, 0.7442], ["O", 0.9748, 0.7866, 0.7697], ["O", 0.1676, 0.4372, 0.558], ["O", 0.6587, 0.0367, 0.5625], ["O", 0.5263, 0.3861, 0.7881], ["Zr", 0.0584, 0.3078, 0.5916], ["Y", 0.8189, 0.427, 0.5391], ["O", 0.296, 0.0269, 0.669], ["O", 0.8974, 0.4015, 0.7], ["O", 0.7538, 0.7688, 0.8816], ["O", 0.8307, 0.9998, 0.6732], ["O", 0.6449, 0.2686, 0.8512], ["O", 0.1163, 0.1613, 0.8314], ["Zr", 0.8745, 0.5509, 0.6613], ["Y", 0.8449, 0.7, 0.8178], ["O", 0.4819, 0.495, 0.8928], ["O", 0.9885, 0.5495, 0.8284], ["O", 0.3287, 0.2491, 0.8821], ["Y", 0.3603, 0.3981, 0.533], ["O", 0.2656, 0.7271, 0.6883], ["Zr", 0.7687, 0.1227, 0.8246], ["O", 0.0173, 0.2456, 0.6565], ["O", 0.2454, 0.9468, 0.5456], ["O", 0.5151, 0.7399, 0.5528], ["O", 0.054, 0.2105, 0.9572], ["O", 0.7774, 0.8073, 0.4766], ["O", 0.704, 0.5324, 0.8586], ["O", 0.5136, 0.7249, 0.9514], ["O", 0.4811, 0.4723, 0.4855], ["O", 0.1771, 0.4651, 0.6437], ["O", 0.9895, 0.686, 0.63], ["Zr", 0.1121, 0.5912, 0.5917], ["Zr", 0.8832, 0.8957, 0.9082], ["Y", 0.3442, 0.0754, 0.588], ["O", 0.7993, 0.7095, 0.6816], ["O", 0.4966, 0.2916, 0.9544], ["O", 0.8867, 0.8583, 0.5685], ["Zr", 0.0844, 0.9587, 0.8315], ["O", 0.0828, 0.3334, 0.7647], ["Y", 0.7017, 0.8412, 0.5395], ["O", 0.4786, 0.7592, 0.8655], ["O", 0.2718, 0.4874, 0.7208], ["O", 0.0483, 0.0129, 0.8934], ["O", 0.8696, 0.3707, 0.9783], ["O", 0.2381, 0.631, 0.899], ["Zr", 0.0557, 0.9104, 0.5498], ["O", 0.696, 0.8249, 0.6148], ["O", 0.5526, 0.0311, 0.4849], ["Zr", 0.6048, 0.6478, 0.6034], ["O", 0.3088, 0.7478, 0.4881], ["O", 0.1234, 0.7379, 0.5505], ["O", 0.6311, 0.6281, 0.4469], ["O", 0.9952, 0.7933, 0.8566], ["Y", 0.3809, 0.7989, 0.7999], ["O", 0.2699, 0.3149, 0.4796], ["Zr", 0.6018, 0.175, 0.5278], ["O", 0.9482, 0.4707, 0.6016], ["Zr", 0.3526, 0.483, 0.7782], ["O", 0.9367, 0.265, 0.5516], ["O", 0.703, 0.5284, 0.9503], ["O", 0.5932, 0.0579, 0.81], ["Zr", 0.6062, 0.6615, 0.8974], ["O", 0.2383, 0.4896, 0.8325], ["O", 0.0308, 0.8736, 0.6938], ["Y", 0.8352, 0.2119, 0.6965], ["O", 0.7262, 0.8631, 0.7545], ["O", 0.0441, 0.9669, 0.6147], ["O", 0.3692, 0.8689, 0.9846], ["O", 0.4722, 0.4953, 0.6021], ["O", 0.4972, 0.679, 0.6667], ["O", 0.7217, 0.2503, 0.4833], ["Zr", 0.8858, 0.8419, 0.6362], ["O", 0.1839, 0.1713, 0.6054], ["Zr", 0.0362, 0.3653, 0.8263], ["Zr", 0.3963, 0.8573, 0.6724], ["O", 0.0269, 0.0999, 0.7251], ["O", 0.4486, 0.3778, 0.6744], ["O", 0.1325, 0.6283, 0.9858], ["O", 0.0045, 0.9706, 0.4911], ["O", 0.3077, 0.2943, 0.7882], ["O", 0.6025, 0.1762, 0.7057], ["O", 0.9224, 0.0035, 0.8046], ["O", 0.4736, 0.8558, 0.7434], ["O", 0.6414, 0.3348, 0.5621], ["Zr", 0.1392, 0.6614, 0.8454], ["O", 0.2895, 0.6485, 0.602], ["O", 0.7389, 0.5766, 0.7714], ["O", 0.1068, 0.3498, 0.8866], ["O", 0.8555, 0.3088, 0.8148], ["O", 0.1232, 0.6191, 0.4536], ["O", 0.1312, 0.1312, 0.4474], ["Zr", 0.098, 0.3907, 0.7013], ["O", 0.7983, 0.0396, 0.878], ["O", 0.3985, 0.8834, 0.6084], ["O", 0.7326, 0.613, 0.5612], ["O", 0.4891, 0.1723, 0.6283], ["O", 0.2708, 0.4413, 0.9592], ["O", 0.255, 0.0292, 0.9429], ["Y", 0.4606, 0.212, 0.8218], ["Zr", 0.417, 0.1942, 0.6907], ["Zr", 0.1537, 0.1695, 0.9041], ["O", 0.4112, 0.1116, 0.7512], ["Y", 0.6249, 0.7035, 0.7282], ["O", 0.426, 0.2094, 0.5419], ["Zr", 0.1962, 0.1611, 0.765], ["Y", 0.6598, 0.0442, 0.633]]}, "structure_after_r2scan": {"lattice_angstrom": [[10.88, 0.0, 0.0], [0.0, 10.88, 0.0], [0.0, 0.0, 31.007]], "sites_fractional": [["Si", 0.0328, 0.0165, 0.4466], ["Si", 0.2259, 0.2403, 0.4393], ["Si", 0.0081, 0.5233, 0.4443], ["Si", 0.2374, 0.7125, 0.4472], ["Si", 0.5503, 0.053, 0.4322], ["Si", 0.7104, 0.2109, 0.4327], ["Si", 0.5275, 0.5187, 0.4415], ["Si", 0.7285, 0.7364, 0.4369], ["Si", 0.1136, 0.3797, 0.3957], ["Si", 0.3755, 0.1322, 0.3952], ["Si", 0.1349, 0.8693, 0.4014], ["Si", 0.3752, 0.6182, 0.3974], ["Si", 0.627, 0.3761, 0.394], ["Si", 0.8797, 0.1161, 0.399], ["Si", 0.6213, 0.8792, 0.3926], ["Si", 0.8775, 0.6298, 0.3945], ["Si", 0.9958, 0.2476, 0.3529], ["Si", 0.2519, 0.9978, 0.3538], ["Si", 0.0053, 0.7553, 0.353], ["Si", 0.2483, 0.4975, 0.3525], ["Si", 0.4989, 0.2542, 0.3505], ["Si", 0.7547, 0.9991, 0.3513], ["Si", 0.4948, 0.7484, 0.3523], ["Si", 0.7536, 0.5015, 0.3516], ["Si", 0.125, 0.125, 0.307], ["Si", 0.375, 0.375, 0.307], ["Si", 0.125, 0.625, 0.307], ["Si", 0.375, 0.875, 0.307], ["Si", 0.625, 0.125, 0.307], ["Si", 0.875, 0.375, 0.307], ["Si", 0.625, 0.625, 0.307], ["Si", 0.875, 0.875, 0.307], ["Si", 0.0, 0.0, 0.2632], ["Si", 0.25, 0.25, 0.2632], ["Si", 0.0, 0.5, 0.2632], ["Si", 0.25, 0.75, 0.2632], ["Si", 0.5, 0.0, 0.2632], ["Si", 0.75, 0.25, 0.2632], ["Si", 0.5, 0.5, 0.2632], ["Si", 0.75, 0.75, 0.2632], ["Si", 0.125, 0.375, 0.2193], ["Si", 0.375, 0.125, 0.2193], ["Si", 0.125, 0.875, 0.2193], ["Si", 0.375, 0.625, 0.2193], ["Si", 0.625, 0.375, 0.2193], ["Si", 0.875, 0.125, 0.2193], ["Si", 0.625, 0.875, 0.2193], ["Si", 0.875, 0.625, 0.2193], ["Si", 0.0, 0.25, 0.1754], ["Si", 0.25, 0.0, 0.1754], ["Si", 0.0, 0.75, 0.1754], ["Si", 0.25, 0.5, 0.1754], ["Si", 0.5, 0.25, 0.1754], ["Si", 0.75, 0.0, 0.1754], ["Si", 0.5, 0.75, 0.1754], ["Si", 0.75, 0.5, 0.1754], ["Si", 0.125, 0.125, 0.1316], ["Si", 0.375, 0.375, 0.1316], ["Si", 0.125, 0.625, 0.1316], ["Si", 0.375, 0.875, 0.1316], ["Si", 0.625, 0.125, 0.1316], ["Si", 0.875, 0.375, 0.1316], ["Si", 0.625, 0.625, 0.1316], ["Si", 0.875, 0.875, 0.1316], ["Si", 0.0014, 0.0004, 0.0865], ["Si", 0.2486, 0.2498, 0.0863], ["Si", 0.9955, 0.5026, 0.0883], ["Si", 0.2505, 0.7516, 0.0869], ["Si", 0.4968, 0.0007, 0.088], ["Si", 0.7528, 0.249, 0.0886], ["Si", 0.5032, 0.4972, 0.087], ["Si", 0.7505, 0.7475, 0.0863], ["Si", 0.1145, 0.3738, 0.0452], ["Si", 0.3766, 0.1264, 0.0414], ["Si", 0.1276, 0.8797, 0.0411], ["Si", 0.3736, 0.6185, 0.0438], ["Si", 0.6326, 0.373, 0.0437], ["Si", 0.8754, 0.1261, 0.0435], ["Si", 0.6216, 0.8742, 0.0448], ["Si", 0.877, 0.6256, 0.0404], ["Si", 0.9788, 0.2684, 0.9982], ["Si", 0.2737, 0.9852, 0.996], ["Si", 0.0262, 0.7314, 0.9986], ["Si", 0.222, 0.5134, 0.0033], ["Si", 0.5304, 0.2256, 0.0009], ["Si", 0.7313, 0.015, 0.0031], ["Si", 0.4786, 0.7653, 0.0025], ["Si", 0.773, 0.4781, 0.9971], ["O", 0.2326, 0.8279, 0.8542], ["O", 0.6325, 0.1198, 0.9866], ["Y", 0.3316, 0.7966, 0.9142], ["O", 0.2305, 0.2232, 0.7043], ["Zr", 0.3305, 0.7712, 0.5586], ["Y", 0.6285, 0.3655, 0.916], ["O", 0.6935, 0.4872, 0.645], ["O", 0.7919, 0.9426, 0.9636], ["O", 0.2163, 0.6653, 0.7875], ["O", 0.528, 0.9881, 0.6847], ["Zr", 0.5947, 0.3335, 0.6267], ["Zr", 0.1065, 0.7165, 0.731], ["O", 0.7351, 0.2165, 0.6389], ["Zr", 0.3033, 0.4274, 0.8995], ["Zr", 0.8994, 0.9373, 0.7451], ["O", 0.4642, 0.6226, 0.7767], ["Zr", 0.6986, 0.4221, 0.8112], ["O", 0.9828, 0.7858, 0.9531], ["O", 0.2115, 0.9613, 0.7827], ["Zr", 0.115, 0.0749, 0.6646], ["O", 0.0359, 0.5636, 0.7089], ["O", 0.9309, 0.4787, 0.485], ["Zr", 0.3561, 0.5182, 0.6591], ["O", 0.7789, 0.0911, 0.7582], ["Zr", 0.5992, 0.0137, 0.7489], ["O", 0.9944, 0.7917, 0.7791], ["O", 0.1688, 0.4318, 0.5605], ["O", 0.6508, 0.0215, 0.5622], ["O", 0.5237, 0.3887, 0.7947], ["Zr", 0.0599, 0.3017, 0.5933], ["Y", 0.8199, 0.419, 0.5404], ["O", 0.2955, 0.0206, 0.6686], ["O", 0.8952, 0.3901, 0.703], ["O", 0.7511, 0.7677, 0.8831], ["O", 0.8167, 0.9864, 0.6783], ["O", 0.6453, 0.2658, 0.8547], ["O", 0.1264, 0.1435, 0.8322], ["Zr", 0.8723, 0.5363, 0.6635], ["Y", 0.844, 0.6996, 0.8209], ["O", 0.4791, 0.4907, 0.8961], ["O", 0.9866, 0.5419, 0.8309], ["O", 0.3276, 0.2424, 0.8844], ["Y", 0.3613, 0.3934, 0.5335], ["O", 0.2612, 0.7625, 0.702], ["Zr", 0.7712, 0.1199, 0.8292], ["O", 0.0189, 0.2404, 0.6589], ["O", 0.2423, 0.9365, 0.5512], ["O", 0.513, 0.7243, 0.5571], ["O", 0.0544, 0.2018, 0.9598], ["O", 0.775, 0.8035, 0.4792], ["O", 0.7027, 0.5262, 0.8626], ["O", 0.5137, 0.7228, 0.9528], ["O", 0.4864, 0.4667, 0.4872], ["O", 0.1793, 0.452, 0.6455], ["O", 0.9856, 0.6739, 0.6331], ["Zr", 0.1108, 0.5837, 0.5951], ["Zr", 0.8844, 0.8924, 0.9106], ["Y", 0.3463, 0.0692, 0.5898], ["O", 0.7901, 0.6911, 0.6836], ["O", 0.4934, 0.2888, 0.956], ["O", 0.8837, 0.8511, 0.574], ["Zr", 0.0842, 0.9449, 0.8318], ["O", 0.0842, 0.3208, 0.7663], ["Y", 0.7041, 0.8222, 0.5432], ["O", 0.4763, 0.7549, 0.866], ["O", 0.2752, 0.4835, 0.7218], ["O", 0.0462, 0.0034, 0.8944], ["O", 0.8708, 0.3676, 0.9806], ["O", 0.2382, 0.624, 0.9017], ["Zr", 0.0531, 0.9033, 0.5544], ["O", 0.6869, 0.8157, 0.6201], ["O", 0.5385, 0.0374, 0.484], ["Zr", 0.6032, 0.6367, 0.6078], ["O", 0.3071, 0.7409, 0.492], ["O", 0.1208, 0.7304, 0.5548], ["O", 0.6301, 0.6273, 0.4485], ["O", 0.9944, 0.7818, 0.8622], ["Y", 0.3735, 0.796, 0.7973], ["O", 0.2717, 0.3123, 0.4802], ["Zr", 0.6007, 0.1657, 0.5285], ["O", 0.9483, 0.461, 0.604], ["Zr", 0.3468, 0.4799, 0.7811], ["O", 0.9364, 0.2584, 0.5538], ["O", 0.7038, 0.5259, 0.9531], ["O", 0.5949, 0.0549, 0.8133], ["Zr", 0.6041, 0.6595, 0.8985], ["O", 0.231, 0.4756, 0.8364], ["O", 0.0039, 0.8446, 0.6982], ["Y", 0.8278, 0.202, 0.6991], ["O", 0.7352, 0.8471, 0.7606], ["O", 0.0421, 0.9558, 0.6205], ["O", 0.3675, 0.8638, 0.9867], ["O", 0.4705, 0.4828, 0.6034], ["O", 0.4886, 0.6665, 0.6702], ["O", 0.7199, 0.2444, 0.4844], ["Zr", 0.8822, 0.8293, 0.6421], ["O", 0.182, 0.1629, 0.6057], ["Zr", 0.0396, 0.3612, 0.8284], ["Zr", 0.4007, 0.851, 0.6752], ["O", 0.0342, 0.0818, 0.7269], ["O", 0.4505, 0.361, 0.6751], ["O", 0.1318, 0.6266, 0.9882], ["O", 0.0064, 0.9663, 0.4948], ["O", 0.3099, 0.2902, 0.7893], ["O", 0.6049, 0.1858, 0.7158], ["O", 0.9174, 0.9951, 0.8104], ["O", 0.4924, 0.8464, 0.7434], ["O", 0.6468, 0.3244, 0.5636], ["Zr", 0.1376, 0.6525, 0.8488], ["O", 0.2863, 0.6453, 0.6082], ["O", 0.7411, 0.5706, 0.7759], ["O", 0.0997, 0.3346, 0.8885], ["O", 0.8582, 0.3016, 0.8188], ["O", 0.1221, 0.6172, 0.4561], ["O", 0.1308, 0.1293, 0.451], ["Zr", 0.0987, 0.3797, 0.704], ["O", 0.7982, 0.0434, 0.8834], ["O", 0.4077, 0.8781, 0.6107], ["O", 0.7348, 0.6079, 0.566], ["O", 0.493, 0.1645, 0.6292], ["O", 0.2682, 0.4366, 0.9618], ["O", 0.2525, 0.0221, 0.9452], ["Y", 0.4604, 0.2105, 0.8248], ["Zr", 0.4245, 0.1739, 0.6935], ["Zr", 0.1519, 0.1578, 0.9056], ["O", 0.4082, 0.0988, 0.7561], ["Y", 0.6261, 0.6886, 0.7325], ["O", 0.427, 0.2071, 0.545], ["Zr", 0.2038, 0.1479, 0.7671], ["Y", 0.6556, 0.0268, 0.6327]]}, "definitions": "The barrier for holes is the channel's valence edge less the insulator's, and that for electrons is the insulator's conduction edge less the channel's. By our own rule, the glass's valence edge passes over one filled level for every 20 anions, which in oxides usually puts it 0.2 to 0.7 eV under the highest, and with nitrogen can put it further. Its conduction edge passes over up to as many empty levels that are spread over fewer than ten atoms.", "run_times": ["r²SCAN and HSE06 on the channel's crystal in our DFT code (8 atoms): 26 s on 16 vCPUs (Intel Xeon).", "melt, quench and vibrations of the glass with PET-MAD, 6 runs (97 atoms): 1,928 to 1,986 s each on 4 vCPUs (AMD EPYC).", "r²SCAN relaxation of the glass in our DFT code, 6 runs (97 atoms): 87 to 364 s each on 16 vCPUs (AMD EPYC, Intel Xeon).", "levels of the glass in our DFT code, once with HSE06 and twice with dielectric-dependent PBE0, 6 runs (97 atoms): 186 to 723 s each on 16 vCPUs (AMD EPYC, Intel Xeon).", "melt and quench of the insulator on the channel with PET-MAD, 10 runs (218 atoms): 582 to 1,185 s each on 16 vCPUs (AMD EPYC, Intel Xeon).", "r²SCAN relaxation of the stack in our DFT code, 10 runs (218 atoms): 94 to 195 s each on 16 vCPUs (AMD EPYC, Intel Xeon)."]}